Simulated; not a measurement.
{"formula": "CaCoF4", "space_group": "Cmmm", "property": "effective masses", "method": {"name": "r²SCAN+U without spin–orbit coupling or phonons, as the bare bands' conductivity masses, averaged over each edge's carriers at 300 K", "program": "The DFT code and BoltzTraP2 26.3.1"}, "notes": ["A carrier's mass is the harmonic mean over directions.", "The distance to the next band is the least at one k-point, among the states within 0.1 eV of the edge.", "The masses are averaged over magnetic domains.", "The moments are held in their order, which a real crystal may have lost at 300 K. Another order, even of nearly the same energy, can halve or double a heavy mass.", "Values are capped at 50 mₑ. A heavier mass is only rough, and the interpolation's noise can make it far too light.", "These masses can depend strongly on the U, and with the same U two codes differed by a quarter in one of our tests. Real carriers in such a crystal may hop as small polarons, which are left out.", "The remaining notes are on the crystal's structure and ground state.", "In our tests on five chlorides and bromides, the gap in r²SCAN with a U was up to 1.5 eV too narrow. We have tested no fluoride, whose gap may be several eV too narrow.", "r²SCAN+U can choose the wrong magnetic order, or give one to a crystal that really has none."], "caution": "Some of these results are doubtful; see the notes after them.", "values": {"electron_mass_mₑ": "over 50", "electron_masses_by_direction_mₑ": {"along a": "over 50", "along b": "over 50", "along c": "over 50"}, "electron_density_of_states_mass_mₑ": 49, "effective_density_of_conduction_states_at_300_K_per_cm3": 8.7e+21, "distance_to_the_next_conduction_band_of_its_spin_eV": 0.81, "hole_mass_mₑ": 33, "hole_masses_by_direction_mₑ": {"along a": 19, "along c": 37, "along b": "over 50"}, "hole_density_of_states_mass_mₑ": 16, "effective_density_of_valence_states_at_300_K_per_cm3": 1.6e+21, "distance_to_the_next_valence_band_of_its_spin_eV": 0.13}, "structure": {"cell": {"a": 6.916, "b": 7.024, "c": 3.376}, "sites": [["Ca", "2a", 0, 0, 0], ["Co", "2c", 0.5, 0, 0.5], ["F", "4h", 0.211, 0, 0.5], ["F", "4i", 0, 0.3202, 0]], "relaxed_in": "r²SCAN+U (U = 2.3 eV on Co)", "starting_structure": "a calculated one from the Open Quantum Materials Database"}, "ground_state": {"method": "r²SCAN+U", "program": "dft", "energy_above_hull_meV_per_atom": 61, "magnetic_order": "antiferromagnetic"}, "notes_on_the_results": {"notes": ["Electrons: 250 mₑ along a, 680 along b and 840 along c, with a harmonic mean of 450. Their density-of-states mass, with all bands and valleys, is 49.4 mₑ. At the edge's own wavevector, the next band of its spin lies 0.81 eV higher. Among the states within 0.1 eV of the edge, that vertical distance is no smaller.", "Holes: 18.7 mₑ along a, 36.7 along c and 92 along b, with a harmonic mean of 32.8. Their density-of-states mass, with all bands and valleys, is 16.1 mₑ. At the edge's own wavevector, the next band of its spin lies 0.21 eV lower. Among the states within 0.1 eV of the edge, that vertical distance falls to about 0.13 eV.", "The magnetic cell is twice as large as the crystal's primitive cell. That folds the bands, so the next band can be the same one, brought from another wavevector.", "The remaining notes are on the crystal's structure and ground state.", "The crystal's relaxation began in space group C2/m with 6 atoms in the primitive cell, and ended within 0.03 Å of the higher symmetry of space group Cmmm.", "Another structure of this formula, one from Alexandria in space group I4_1/a, lies 37 meV per atom below the crystal."], "on_the_method": {"known_error": "We have no test on magnets or on bands as narrow as its electrons' and holes', whose masses depend strongly on the functional and the U, and whose real carriers often hop as small polarons."}}, "run_times": {"this_property": ["r²SCAN+U single point with band energies, 4 runs (12 atoms, 256 k-points, spin-polarised): from 9 s (bands at 40 k-points) to 71 s (bands at 320 k-points) on 16 vCPUs, summing to 2.4 min.", "BoltzTraP2, band interpolation and Boltzmann transport (12 atoms, 6 bands, 170 irreducible k-points): 6 s on 4 vCPUs (AMD EPYC).", "Together these used 39 vCPU-minutes."]}}